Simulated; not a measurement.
{"formula": "Ni3RuAl4", "space_group": "P4/mmm", "property": "electric field gradients and quadrupole couplings", "method": {"name": "r²SCAN", "program": "our DFT code", "known_error": "In our tests on 74 crystals, 83 quadrupole couplings of various elements lay typically 10% from the measured ones, and within 25% four times in five, though small ones can be far off."}, "notes": ["The gradients are for atoms at rest. Vzz is the tensor's principal value of largest size. A coupling is the size of eQVzz/h, for the isotope's tabulated quadrupole moment Q (Stone, IAEA, INDC(NDS)-0833, 2021). A site's number counts its element's sites in the structure's order."], "caution": "Some of these results are doubtful; see the notes after them.", "values": {"sites": {"Ni1": {"Vzz_1e21_V_per_m2": 0.82, "asymmetry": 0.0, "isotope": "61Ni", "quadrupole_coupling_size_MHz": 3.23, "highest_NQR_line_MHz": 1.61}, "Ni2": {"Vzz_1e21_V_per_m2": -0.9, "asymmetry": 0.0, "isotope": "61Ni", "quadrupole_coupling_size_MHz": 3.52, "highest_NQR_line_MHz": 1.76}, "Ru": {"Vzz_1e21_V_per_m2": 5.76, "asymmetry": 0.0, "isotope": "101Ru", "quadrupole_coupling_size_MHz": 64.1, "highest_NQR_line_MHz": 19.2}, "Al1": {"Vzz_1e21_V_per_m2": 0.0}, "Al2": {"Vzz_1e21_V_per_m2": 0.2, "asymmetry": 0.0, "Vzz_axis": "along c (towards a neighbouring Al)", "isotope": "27Al", "quadrupole_coupling_size_MHz": 0.716, "highest_NQR_line_MHz": 0.215}}}, "structure": {"cell": {"a": 2.959, "c": 11.138}, "sites": [["Ni", "1a", 0, 0, 0], ["Ni", "2g", 0, 0, 0.2422], ["Ru", "1b", 0, 0, 0.5], ["Al", "2h", 0.5, 0.5, 0.1228], ["Al", "2h", 0.5, 0.5, 0.3724]], "relaxed_in": "r²SCAN", "starting_structure": "a calculated one from the Alexandria database"}, "ground_state": {"method": "r²SCAN", "program": "our DFT code", "energy_above_hull_meV_per_atom": 32, "magnetic_order": "none"}, "notes_on_the_results": {"notes": ["By Löwdin's projections, Al2's p orbital along the axis of Vzz holds 0.75 electrons, and the two across it 0.76 each on average. These counts move charge from anions to cations, so they compare only between sites with like neighbours, and to about 0.03 electron. In our tests an imbalance of under 0.2 electron followed the gradient poorly.", "At Al1, Vzz is under 0.005 in size, and is counted as zero.", "The gradient at Ni1 and Ni2 is less sure than the known error says. In our repeats of gradients over 0.3 × 10²¹ V/m² that passed our other checks, our DFT code's and VASP's sizes differed by over a quarter at 17 of 48 sites of Ni and 12 of 44 of Ir, against 4% of all others.", "At Ni1, Ni2 and Ru, a coarser mesh of k-points may change the gradient by up to a quarter, or by 0.04 × 10²¹ V/m² where it is small."]}, "run_times": {"this_property": ["Our DFT code, r²SCAN single point with electric field gradients (8 atoms, 3,920 k-points): 13 s on 16 vCPUs (AMD EPYC).", "Our DFT code, r²SCAN single point with electric field gradients (8 atoms, 1,800 k-points): 23 s on 4 vCPUs (AMD EPYC).", "Our DFT code, r²SCAN single point (8 atoms, 864 k-points): 18 s on 4 vCPUs (AMD EPYC).", "Together these used 6.2 vCPU-minutes."]}}